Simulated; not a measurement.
{"formula": "K2NaPuBr6", "space_group": "P2_1/c", "property": "electric field gradients and quadrupole couplings", "method": {"name": "r²SCAN+U (U = 1 eV on Pu)", "program": "dft", "known_error": "In our tests on 74 crystals, none a known magnet or with a U, 83 quadrupole couplings lay typically 10% from the measured ones, but small ones can be far off, and in four salts with nearly degenerate d orbitals Fe's Mössbauer splittings were mostly 1.6 to 3 times too large."}, "notes": ["The gradients are for atoms at rest. Vzz is the tensor's principal value of largest size. A coupling is the size of eQVzz/h, for the isotope's tabulated quadrupole moment Q (Stone, IAEA, INDC(NDS)-0833, 2021). A site's number counts its element's sites in the structure's order.", "Spin–orbit coupling is left out, which can move the gradients at and beside Pu. In our tests it moved some heavy elements' by next to nothing, and Bi's in Bi₂Se₃ by over half.", "The gradients are those of the magnetic state, whose order, uneven filling of the orbitals or slight distortion can give a site a gradient or an asymmetry that the structure's symmetry forbids. Where it makes a site's atoms differ, the largest is given. An NQR line leaves out the hyperfine field of that order, which would split it.", "The remaining notes are on the crystal's structure and ground state.", "With spin–orbit coupling a gap in r²SCAN+U is usually too narrow, so it needn't be nearer the real one than the gap without.", "r²SCAN+U can choose the wrong magnetic order, or give one to a crystal that really has none."], "caution": "The crystal's structure or ground state is in some doubt; see the notes after the results.", "structure": {"cell": {"a": 7.604, "b": 8.139, "c": 13.262, "beta": 123.75}, "sites": [["K", "4e", 0.2156, 0.0832, 0.7464], ["Na", "2a", 0, 0, 0], ["Pu", "2d", 0.5, 0, 0.5], ["Br", "4e", 0.1344, 0.1915, 0.4428], ["Br", "4e", 0.2593, 0.7006, 0.4413], ["Br", "4e", 0.368, 0.0351, 0.2518]], "relaxed_in": "r²SCAN+U (U = 1 eV on Pu)", "starting_structure": "a calculated one from the Alexandria database"}, "values": {"sites": {"K": {"Vzz_1e21_V_per_m2": -0.72, "asymmetry": 0.64, "isotope": "39K", "quadrupole_coupling_size_MHz": 1.05, "highest_NQR_line_MHz": 0.557}, "Na": {"Vzz_1e21_V_per_m2": 0.11, "asymmetry": 0.4, "isotope": "23Na", "quadrupole_coupling_size_MHz": 0.276, "highest_NQR_line_MHz": 0.142}, "Pu": {"Vzz_1e21_V_per_m2": null}, "Br1": {"Vzz_1e21_V_per_m2": 6.1, "asymmetry": 0.29, "Vzz_axis": "at 14° to its shortest bond (to Pu)", "isotope": "79Br", "quadrupole_coupling_size_MHz": 45.5, "highest_NQR_line_MHz": 23.1}, "Br2": {"Vzz_1e21_V_per_m2": 9.55, "asymmetry": 0.22, "Vzz_axis": "towards a neighbouring Pu", "isotope": "79Br", "quadrupole_coupling_size_MHz": 71.3, "highest_NQR_line_MHz": 35.9}, "Br3": {"Vzz_1e21_V_per_m2": 8.59, "asymmetry": 0.43, "Vzz_axis": "towards a neighbouring Pu", "isotope": "79Br", "quadrupole_coupling_size_MHz": 64.1, "highest_NQR_line_MHz": 33.0}}}, "ground_state": {"method": "r²SCAN+U", "program": "dft", "energy_above_hull_meV_per_atom": 15, "magnetic_order": "ferromagnetic", "kind_of_order_is_decided_in_this_method": false}, "notes_on_the_results": {"notes": ["In 10²¹ V/m², Vzz comes out as +6.2 (asymmetry 0.58) at Pu. That isn't given as a value, since the f shell may be partly filled, and this calculation can't be relied on for which of its orbitals are filled.", "By Löwdin's projections, Br1's p orbital along the axis of Vzz holds 1.81 electrons, and the two across it 1.87 each on average; Br2's p orbital along the axis of Vzz holds 1.78 electrons, and the two across it 1.88 each on average; Br3's p orbital along the axis of Vzz holds 1.78 electrons, and the two across it 1.88 each on average. These counts move charge from anions to cations, so they compare only between sites with like neighbours, and to about 0.03 electron. In our tests an imbalance of under 0.2 electron followed the gradient poorly.", "The remaining notes are on the crystal's structure and ground state.", "The ground state's moments on plutonium are the spins alone, without the orbital moments that spin–orbit coupling brings. The real moments on plutonium, and their order, may be quite different, or they may vanish.", "The magnetic order is undecided, since the lowest states are too close to rank with confidence. The spins lie 7.6 Å or more apart and hardly couple, so they would be paramagnetic at all but the lowest temperatures.", "The electrons with a U may settle in several states, and this is the lowest that a search found in this cell."]}, "run_times": {"this_property": ["r²SCAN+U single point with electric field gradients (20 atoms, 72 k-points, spin-polarised): 82 s on 16 vCPUs (Intel Xeon).", "r²SCAN+U single point (20 atoms, 72 k-points, spin-polarised): 1.8 min on 16 vCPUs (Intel Xeon).", "Together these used 51 vCPU-minutes."]}}